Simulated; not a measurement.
{"formula": "NaCrSi2O6", "space_group": "C2/c", "property": "relaxed structure and ground state", "method": {"name": "rev-vdW-DF2", "program": "VASP 6.6.1", "in_general": "The crystal is relaxed with density functional theory in VASP, a plane-wave PAW code, using rev-vdW-DF2, a nonlocal van der Waals functional, with spin. DFT starts from a learned potential's guess (PET-MAD or PET-OMat) where that lies near the starting structure, and from the starting structure too where the guess goes far. A few collinear magnetic orders are tried wherever a moment survives, and the relaxation keeps the starting symmetry unless such an order lowers it. All this is at 0 K, for perfectly ordered crystals, without zero-point energy, spin–orbit coupling or a Hubbard U. VASP gives the energies, forces and stresses, and our own optimiser moves the atoms and the cell, with the stress corrected for the finite cutoff.", "caveats": ["This functional's exchange is a GGA's, which makes a magnetic insulator's gap far too narrow, or closes it. In our test rev-vdW-DF2 gave NiCl₂ 1.0 eV, where HSE06 gave 4.2."]}, "notes": ["This functional's exchange is a GGA's, which makes a magnetic insulator's gap far too narrow, or closes it. In our test rev-vdW-DF2 gave NiCl₂ 1.0 eV, where HSE06 gave 4.2."], "values": {"volume_Å3_per_atom": 10.6, "density_g_per_cm3": 3.56, "formation_energy_eV_per_atom": -2.59, "band_gap_eV": 2.12, "least_direct_gap_eV": 2.12, "magnetic_order": "antiferromagnetic", "net_spin_moment_μB_per_formula_unit": 0.0, "largest_atomic_spin_moment_μB": 2.35}, "structure": {"cell": {"a": 9.639, "b": 8.717, "c": 5.287, "beta": 107.35}, "sites": [["Na", "4e", 0, 0.1992, 0.25], ["Cr", "4e", 0, 0.5914, 0.25], ["Si", "8f", 0.2075, 0.0925, 0.7677], ["O", "8f", 0.1135, 0.4192, 0.1367], ["O", "8f", 0.1394, 0.261, 0.6934], ["O", "8f", 0.1456, 0.0118, 0.9945]], "relaxed_in": "rev-vdW-DF2", "starting_structure": "a measured one from the Crystallography Open Database", "before_relaxation": {"space_group": "C2/c", "cell": {"a": 9.572, "b": 8.709, "c": 5.268, "beta": 107.5}, "sites": [["Na", "4e", 0, 0.2001, 0.25], ["Cr", "4e", 0, 0.5923, 0.25], ["Si", "8f", 0.2074, 0.0918, 0.7657], ["O", "8f", 0.1137, 0.4216, 0.1366], ["O", "8f", 0.1395, 0.2589, 0.6967], ["O", "8f", 0.1471, 0.0095, 0.9908]]}}, "measured": ["Measured at an unlisted temperature: a = 9.572 Å, b = 8.709 Å, c = 5.268 Å and β = 107.50° (Origlieri et al., American Mineralogist 88, 1025, 2003; COD 9003044). The relaxed volume is 1.2% larger. In the measured cell, the relaxed fractional coordinates put every atom within 0.04 Å of its measured place."], "notes_on_the_results": {"notes": ["Relaxed NaCrSi₂O₆: space group C2/c, 20 atoms in the primitive cell, 10.60 Å³ per atom, 3.56 g/cm³", "Neighbours: Na has 8 O (6 at 2.37 to 2.44 and 2 at 2.76 Å). Cr has 6 O (2 at 1.95, 2 at 2.01 and 2 at 2.05 Å) [CrO₆ octahedron, angles 81 to 97°]. Si has 4 O (1 at 1.61, 2 at 1.65 and 1 at 1.66 Å) [SiO₄ tetrahedron, angles 106 to 116°]. O1 has 1 Si at 1.65 Å, 2 Cr at 2.01 and 2.05 Å and 1 Na at 2.37 Å. O2 has 1 Si at 1.61 Å, 1 Cr at 1.95 Å (Si–O–Cr 145°) and 1 Na at 2.39 Å. O3 has 2 Si at 1.65 and 1.66 Å (139° apart) and 2 Na at 2.44 and 2.76 Å. The shortest Na–Si distance is 3.02 Å, Cr–Cr 3.09 Å, Si–Si 3.10 Å, Cr–Si 3.19 Å and Na–Cr 3.21 Å.", "Formation energy: −2.590 eV per atom, from bcc Na (space group Im-3m), antiferromagnetic bcc Cr (space group Im-3m), Si (space group Fd-3m) and O₂ molecules.", "Magnetism: antiferromagnetic, with no net moment. Spins are opposed in all of the Cr–Cr pairs at 3.09 Å. The spins form alternating (001) layers, 2.5 Å apart. The moments within atomic spheres, whose radii are about 0.4 of each atom's shortest bond and so grow with it, are Cr ±2.35 μB.", "This is the lowest state found from 11 collinear starts. On the structure relaxed from parallel spins, rougher runs with fewer k-points give the states these energies in meV per Cr, by the share of Cr–Cr pairs that are opposed: this order (all at 3.10 Å and all at 5.49 Å), −2.0; half at 3.10 Å and half at 5.49 Å, −1.2; all at 3.10 Å and half at 5.49 Å, −0.6; all at 3.10 Å and none at 5.49 Å, −0.2; parallel, 0. With each relaxed and with the full k-points, this state lies 3.2 meV per Cr below parallel spins. The list leaves out further states, from +0.8 up.", "Band gap (rev-vdW-DF2): 2.12 eV, direct, at a point near k = (0.06, 0, 0.43). The conduction bands are as low at a point near k = (0.1, 0, 0.34), to within 0.01 eV. Here k is in the reciprocal axes of the conventional cell."]}, "run_times": {"this_calculation": ["VASP, rev-vdW-DF2 single point, 17 runs: from 29 s (20 atoms, 24 k-points, light settings) to 3.0 min (40 atoms, 12 k-points, spin-polarised, light settings) on 32 vCPUs, summing to 31 min.", "The learned potential PET-OMat, finite-difference Hessian to precondition DFT's relaxation, 2 runs (20 atoms): 9 to 11 s each on 4 vCPUs (Intel Xeon).", "VASP, rev-vdW-DF2 relaxation, 2 runs (20 atoms, spin-polarised): 3.4 min (24 k-points, 4 steps) and 3.5 min (30 k-points, 3 steps) on 32 vCPUs (AMD EPYC).", "VASP, rev-vdW-DF2 single point with band energies (20 atoms, 96 k-points, bands at 192 k-points, spin-polarised): 7.1 min on 32 vCPUs (AMD EPYC).", "Together these used 24 vCPU-hours."]}}